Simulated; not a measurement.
{"formula": "Cs2Pb2(CO3)3", "space_group": "I2_13", "property": "electric field gradients and quadrupole couplings", "method": {"name": "r²SCAN", "program": "dft", "known_error": "In our tests on 74 crystals, 83 quadrupole couplings of various elements lay typically 10% from the measured ones, and within 25% four times in five, though small ones can be far off."}, "notes": ["The gradients are for atoms at rest. Vzz is the tensor's principal value of largest size. A coupling is the size of eQVzz/h, for the isotope's tabulated quadrupole moment Q (Stone, IAEA, INDC(NDS)-0833, 2021). A site's number counts its element's sites in the structure's order.", "Spin–orbit coupling is left out, which can move the gradients at and beside Pb. In our tests it moved some heavy elements' by next to nothing, and Bi's in Bi₂Se₃ by over half.", "We haven't compared a gradient at Pb with measurement, so the known error doesn't cover it.", "The remaining notes are on the crystal's structure and ground state.", "The gap in r²SCAN is typically 20 to 30% too narrow, by our tests.", "With spin–orbit coupling a gap in r²SCAN is usually too narrow, so it needn't be nearer the real one than the gap without."], "caution": "Some of these results are doubtful; see the notes after them.", "structure": {"cell": {"a": 10.144}, "sites": [["Cs", "8a", 0.3096, 0.3096, 0.3096], ["Pb", "8a", 0.0492, 0.0492, 0.0492], ["C", "12b", 0.3391, 0, 0.25], ["O", "12b", 0.4655, 0, 0.25], ["O", "24c", 0.0032, 0.1395, 0.276]], "relaxed_in": "r²SCAN", "starting_structure": "a guess, made by putting other elements into another crystal's structure, and relaxing or resizing it with learned potentials"}, "values": {"sites": {"Cs": {"Vzz_1e21_V_per_m2": -5.43, "asymmetry": 0.0, "isotope": "133Cs", "quadrupole_coupling_size_MHz": 0.45, "highest_NQR_line_MHz": 0.096}, "Pb": {"Vzz_1e21_V_per_m2": 2.54, "asymmetry": 0.0}, "C": {"Vzz_1e21_V_per_m2": 2.88, "asymmetry": 0.14}, "O1": {"Vzz_1e21_V_per_m2": -11.7, "asymmetry": 0.93, "Vzz_axis": "along ⟨100⟩", "isotope": "17O", "quadrupole_coupling_size_MHz": 7.24, "highest_NQR_line_MHz": 1.94}, "O2": {"Vzz_1e21_V_per_m2": 11.9, "asymmetry": 0.8, "Vzz_axis": "towards a neighbouring C", "isotope": "17O", "quadrupole_coupling_size_MHz": 7.35, "highest_NQR_line_MHz": 2.01}}}, "ground_state": {"method": "r²SCAN", "program": "dft", "energy_above_hull_meV_per_atom": 0, "magnetic_order": "none"}, "notes_on_the_results": {"notes": ["By Löwdin's projections, O1's p orbital along the axis of Vzz holds 1.80 electrons, and the two across it 1.52 each on average; O2's p orbital along the axis of Vzz holds 1.42 electrons, and the two across it 1.72 each on average. These counts move charge from anions to cations, so they compare only between sites with like neighbours, and to about 0.03 electron. In our tests such counts followed large changes of a gradient, but not always those of about 10%.", "Where the asymmetry is near 1, Vzz's sign and axis say little."]}, "run_times": {"this_property": ["r²SCAN single point with electric field gradients (32 atoms, 5×5×5 k-mesh): 26 s on 16 vCPUs (Intel Xeon).", "r²SCAN single point (32 atoms, 5×5×5 k-mesh): 19 s on 16 vCPUs (Intel Xeon).", "Together these used 12 vCPU-minutes."]}}